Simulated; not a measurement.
{"formula": "CsMn4Cl9", "space_group": "I4_1/a", "property": "infrared spectrum", "method": {"name": "r²SCAN+U+rVV10 (U = 1.7 eV on Mn), from the harmonic vibrations at Γ and the Born charges, with those charges from Berry phases, and with the electronic permittivity in HSE06", "program": "dft", "known_error": "In our tests of r²SCAN on 200 measured infrared and Raman lines of 41 crystals, half of the frequencies were within 1.6% and nine in ten within 7%, soft ones worst, but no intensity was compared with a measurement; none of those tests was on a magnet."}, "notes": ["In our tests HSE06's electronic permittivity was 5% below the measured one in MnO, and 7 to 25% below PBEsol+U's in four oxides.", "By symmetry, the optical modes are 9Ag + 11Bg + 11Eg, seen in Raman spectra alone; 10Au + 10Eu, seen in infrared spectra alone; and 9Bu, seen in neither.", "Only a few kinds of bond are examined in naming a mode's motion, so it may also stretch others.", "The magnetic order has less symmetry than the atoms, and the modes are averaged over its domains, so any splitting that it causes is left out.", "The lines are at their harmonic, transverse frequencies. Stability away from Γ wasn't calculated. Intensities are areas, averaged over directions and for a mole of the formula as it's written. A relative one has the largest as 100, and is null where symmetry forbids the line. Brackets give the direction of the field that is absorbed. Only the main shares of the kinetic energy are given.", "The remaining notes are on the crystal's structure and ground state.", "In our tests on five chlorides and bromides, the gap in r²SCAN with a U was up to 1.5 eV too narrow.", "r²SCAN+U+rVV10 can choose the wrong magnetic order, or give one to a crystal that really has none."], "values": {"infrared_active_lines": 20, "strongest_line_cm-1": 202, "its_intensity_km_per_mol": 691, "total_intensity_km_per_mol": 2207, "highest_polar_longitudinal_frequency_cm-1": 290, "lines": [{"frequency_cm-1": 44, "symmetry": "Bg", "relative_intensity": null, "raman_active": true, "kinetic_energy": "Cs 95%"}, {"frequency_cm-1": 46, "symmetry": "Eg", "relative_intensity": null, "raman_active": true, "kinetic_energy": "Cs 93%"}, {"frequency_cm-1": 48, "symmetry": "Au (∥ c)", "relative_intensity": 3, "raman_active": false, "kinetic_energy": "Cs 73%, Cl 17%"}, {"frequency_cm-1": 51, "symmetry": "Eu (⊥ c)", "relative_intensity": 4, "raman_active": false, "kinetic_energy": "Cs 76%"}, {"frequency_cm-1": 61, "symmetry": "Bu", "relative_intensity": null, "raman_active": false, "kinetic_energy": "Mn 51%, Cl 49%"}, {"frequency_cm-1": 67, "symmetry": "Ag", "relative_intensity": null, "raman_active": true, "kinetic_energy": "Mn 50%, Cl 50%"}, {"frequency_cm-1": 70, "symmetry": "Bg", "relative_intensity": null, "raman_active": true, "kinetic_energy": "Cl 56%, Mn 40%"}, {"frequency_cm-1": 70, "symmetry": "Au (∥ c)", "relative_intensity": 1, "raman_active": false, "kinetic_energy": "Mn 50%, Cl 48%"}, {"frequency_cm-1": 77, "symmetry": "Eu (⊥ c)", "relative_intensity": 2, "raman_active": false, "kinetic_energy": "Mn 54%, Cl 44%"}, {"frequency_cm-1": 77, "symmetry": "Eg", "relative_intensity": null, "raman_active": true, "kinetic_energy": "Mn 69%, Cl 30%"}, {"frequency_cm-1": 81, "symmetry": "Bg", "relative_intensity": null, "raman_active": true, "kinetic_energy": "Cl 56%, Mn 44%"}, {"frequency_cm-1": 87, "symmetry": "Eg", "relative_intensity": null, "raman_active": true, "kinetic_energy": "Cl 51%, Mn 44%"}, {"frequency_cm-1": 93, "symmetry": "Au (∥ c)", "relative_intensity": 0, "raman_active": false, "kinetic_energy": "Cl 86%"}, {"frequency_cm-1": 94, "symmetry": "Ag", "relative_intensity": null, "raman_active": true, "kinetic_energy": "Cl 57%, Mn 43%"}, {"frequency_cm-1": 97, "symmetry": "Bu", "relative_intensity": null, "raman_active": false, "kinetic_energy": "Cl 60%, Mn 40%"}, {"frequency_cm-1": 100, "symmetry": "Eu (⊥ c)", "relative_intensity": 30, "raman_active": false, "kinetic_energy": "Cl 62%, Mn 38%"}, {"frequency_cm-1": 102, "symmetry": "Eg", "relative_intensity": null, "raman_active": true, "kinetic_energy": "Cl 81%, Mn 19%"}, {"frequency_cm-1": 102, "symmetry": "Au (∥ c)", "relative_intensity": 0, "raman_active": false, "kinetic_energy": "Cl 54%, Mn 45%"}, {"frequency_cm-1": 103, "symmetry": "Ag", "relative_intensity": null, "raman_active": true, "kinetic_energy": "Cl 64%, Mn 36%"}, {"frequency_cm-1": 106, "symmetry": "Bg", "relative_intensity": null, "raman_active": true, "kinetic_energy": "Mn 52%, Cl 48%"}, {"frequency_cm-1": 113, "symmetry": "Bu", "relative_intensity": null, "raman_active": false, "kinetic_energy": "Cl 64%, Mn 36%"}, {"frequency_cm-1": 113, "symmetry": "Eu (⊥ c)", "relative_intensity": 6, "raman_active": false, "kinetic_energy": "Cl 74%, Mn 25%"}, {"frequency_cm-1": 117, "symmetry": "Eg", "relative_intensity": null, "raman_active": true, "kinetic_energy": "Cl 64%, Mn 36%"}, {"frequency_cm-1": 127, "symmetry": "Bg", "relative_intensity": null, "raman_active": true, "kinetic_energy": "Cl 94%"}, {"frequency_cm-1": 128, "symmetry": "Au (∥ c)", "relative_intensity": 4, "raman_active": false, "kinetic_energy": "Cl 91%"}, {"frequency_cm-1": 130, "symmetry": "Ag", "relative_intensity": null, "raman_active": true, "kinetic_energy": "Cl 68%, Mn 32%"}, {"frequency_cm-1": 131, "symmetry": "Bu", "relative_intensity": null, "raman_active": false, "kinetic_energy": "Cl 54%, Mn 46%"}, {"frequency_cm-1": 144, "symmetry": "Ag", "relative_intensity": null, "raman_active": true, "kinetic_energy": "Cl 71%, Mn 29%"}, {"frequency_cm-1": 145, "symmetry": "Eu (⊥ c)", "relative_intensity": 18, "raman_active": false, "kinetic_energy": "Cl 81%, Mn 19%", "motion": "stretches Mn–Cl"}, {"frequency_cm-1": 148, "symmetry": "Bg", "relative_intensity": null, "raman_active": true, "kinetic_energy": "Cl 53%, Mn 46%"}, {"frequency_cm-1": 149, "symmetry": "Eg", "relative_intensity": null, "raman_active": true, "kinetic_energy": "Cl 84%, Mn 16%"}, {"frequency_cm-1": 155, "symmetry": "Au (∥ c)", "relative_intensity": 12, "raman_active": false, "kinetic_energy": "Cl 90%", "motion": "stretches Mn–Cl"}, {"frequency_cm-1": 165, "symmetry": "Bg", "relative_intensity": null, "raman_active": true, "kinetic_energy": "Cl 95%"}, {"frequency_cm-1": 167, "symmetry": "Eu (⊥ c)", "relative_intensity": 7, "raman_active": false, "kinetic_energy": "Cl 90%"}, {"frequency_cm-1": 175, "symmetry": "Bu", "relative_intensity": null, "raman_active": false, "kinetic_energy": "Cl 70%, Mn 30%", "motion": "stretches Mn–Cl"}, {"frequency_cm-1": 177, "symmetry": "Eg", "relative_intensity": null, "raman_active": true, "kinetic_energy": "Cl 93%", "motion": "stretches Mn–Cl"}, {"frequency_cm-1": 188, "symmetry": "Bu", "relative_intensity": null, "raman_active": false, "kinetic_energy": "Cl 88%", "motion": "stretches Mn–Cl"}, {"frequency_cm-1": 200, "symmetry": "Ag", "relative_intensity": null, "raman_active": true, "kinetic_energy": "Cl 75%, Mn 25%", "motion": "stretches Mn–Cl"}, {"frequency_cm-1": 202, "symmetry": "Bg", "relative_intensity": null, "raman_active": true, "kinetic_energy": "Cl 90%", "motion": "stretches Mn–Cl"}, {"frequency_cm-1": 202, "symmetry": "Eu (⊥ c)", "relative_intensity": 100, "raman_active": false, "kinetic_energy": "Cl 70%, Mn 30%", "motion": "stretches Mn–Cl"}, {"frequency_cm-1": 204, "symmetry": "Au (∥ c)", "relative_intensity": 12, "raman_active": false, "kinetic_energy": "Cl 71%, Mn 29%", "motion": "stretches Mn–Cl"}, {"frequency_cm-1": 211, "symmetry": "Eg", "relative_intensity": null, "raman_active": true, "kinetic_energy": "Cl 75%, Mn 25%", "motion": "stretches Mn–Cl"}, {"frequency_cm-1": 214, "symmetry": "Bu", "relative_intensity": null, "raman_active": false, "kinetic_energy": "Cl 75%, Mn 25%", "motion": "stretches Mn–Cl"}, {"frequency_cm-1": 219, "symmetry": "Au (∥ c)", "relative_intensity": 52, "raman_active": false, "kinetic_energy": "Cl 65%, Mn 35%", "motion": "stretches Mn–Cl"}, {"frequency_cm-1": 220, "symmetry": "Ag", "relative_intensity": null, "raman_active": true, "kinetic_energy": "Cl 68%, Mn 32%", "motion": "stretches Mn–Cl"}, {"frequency_cm-1": 223, "symmetry": "Eu (⊥ c)", "relative_intensity": 36, "raman_active": false, "kinetic_energy": "Cl 74%, Mn 26%", "motion": "stretches Mn–Cl"}, {"frequency_cm-1": 227, "symmetry": "Ag", "relative_intensity": null, "raman_active": true, "kinetic_energy": "Cl 79%, Mn 21%", "motion": "stretches Mn–Cl"}, {"frequency_cm-1": 228, "symmetry": "Eg", "relative_intensity": null, "raman_active": true, "kinetic_energy": "Cl 86%", "motion": "stretches Mn–Cl"}, {"frequency_cm-1": 230, "symmetry": "Bg", "relative_intensity": null, "raman_active": true, "kinetic_energy": "Cl 60%, Mn 40%", "motion": "stretches Mn–Cl"}, {"frequency_cm-1": 240, "symmetry": "Au (∥ c)", "relative_intensity": 4, "raman_active": false, "kinetic_energy": "Cl 86%", "motion": "stretches Mn–Cl"}, {"frequency_cm-1": 240, "symmetry": "Bg", "relative_intensity": null, "raman_active": true, "kinetic_energy": "Cl 89%", "motion": "stretches Mn–Cl"}, {"frequency_cm-1": 241, "symmetry": "Eg", "relative_intensity": null, "raman_active": true, "kinetic_energy": "Cl 75%, Mn 25%", "motion": "stretches Mn–Cl"}, {"frequency_cm-1": 245, "symmetry": "Eu (⊥ c)", "relative_intensity": 1, "raman_active": false, "kinetic_energy": "Cl 90%", "motion": "stretches Mn–Cl"}, {"frequency_cm-1": 247, "symmetry": "Bu", "relative_intensity": null, "raman_active": false, "kinetic_energy": "Cl 82%, Mn 18%", "motion": "stretches Mn–Cl"}, {"frequency_cm-1": 252, "symmetry": "Eu (⊥ c)", "relative_intensity": 11, "raman_active": false, "kinetic_energy": "Cl 56%, Mn 44%", "motion": "stretches Mn–Cl"}, {"frequency_cm-1": 256, "symmetry": "Au (∥ c)", "relative_intensity": 16, "raman_active": false, "kinetic_energy": "Mn 55%, Cl 45%", "motion": "stretches Mn–Cl"}, {"frequency_cm-1": 258, "symmetry": "Ag", "relative_intensity": null, "raman_active": true, "kinetic_energy": "Cl 68%, Mn 32%", "motion": "stretches Mn–Cl"}, {"frequency_cm-1": 258, "symmetry": "Bu", "relative_intensity": null, "raman_active": false, "kinetic_energy": "Cl 58%, Mn 42%", "motion": "stretches Mn–Cl"}, {"frequency_cm-1": 264, "symmetry": "Eg", "relative_intensity": null, "raman_active": true, "kinetic_energy": "Cl 59%, Mn 41%", "motion": "stretches Mn–Cl"}, {"frequency_cm-1": 274, "symmetry": "Bg", "relative_intensity": null, "raman_active": true, "kinetic_energy": "Cl 55%, Mn 45%", "motion": "stretches Mn–Cl"}]}, "structure": {"origin_choice": 2, "cell": {"a": 11.589, "c": 10.295}, "sites": [["Cs", "4a", 0, 0.25, 0.125], ["Mn", "16f", 0.1039, 0.0431, 0.6319], ["Cl", "4b", 0, 0.25, 0.625], ["Cl", "16f", 0.0971, 0.0428, 0.3808], ["Cl", "16f", 0.1022, 0.051, 0.8706]], "relaxed_in": "r²SCAN+U+rVV10 (U = 1.7 eV on Mn)", "starting_structure": "a calculated one from the Materials Project"}, "ground_state": {"method": "r²SCAN+U+rVV10", "program": "dft", "energy_above_hull_meV_per_atom": 0, "magnetic_order": "antiferromagnetic"}, "notes_on_the_results": {"notes": ["The Born charges, as means over directions and each element's atoms, are 1.42 for Cs, 2.24 for Mn and −1.15 for Cl. A line's dipole needn't follow from the mean Born charges, since their principal values run from 1.82 to 2.64 for Mn and from −1.74 to −0.50 for Cl."]}, "run_times": {"this_property": ["r²SCAN+U+rVV10 finite-difference Γ-point phonons with their ground state (56 atoms, 8 k-points, spin-polarised): 18 min on 16 vCPUs (AMD EPYC).", "r²SCAN+U+rVV10 single point with Berry-phase polarisation, 43 runs (56 atoms, 12 k-points, spin-polarised): 30 s to 2.6 min each on 16 vCPUs, summing to 55 min.", "HSE06 single point (56 atoms, 2 k-points, spin-polarised): 55 s on 16 vCPUs (Intel Xeon).", "HSE06 DFPT permittivity and Born charges with their ground state (56 atoms, 2 k-points, further k-points of its own for the field's response, spin-polarised): 12 min on 32 vCPUs (Intel Xeon).", "Together these used 26 vCPU-hours."]}}